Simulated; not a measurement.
{"formula": "Rb3Au7", "space_group": "Cmmm", "property": "relaxed structure and formation energy", "method": {"name": "r²SCAN", "program": "dft", "known_error": "On alloys and other crystals with few anions or none in our tests, it missed measured formation enthalpies by 0.05 eV per atom and volumes by 1.5% on average. Its competing phases and elements may have used one too. Put on one zero, their energies agreed within 0.13 meV per atom in nine of ten, but about one magnetic run in fifty ended in another state."}, "notes": ["A learned potential took the relaxation's first steps, and DFT finished it. No distortion of lower symmetry was looked for, except any that an order of spins or orbitals brings, so the crystal may be unstable against one.", "The values with spin–orbit coupling rest on a further run, with no atom moved. All the others leave it out.", "The hull is built from a list of measured and predicted phases of these elements, in the same method. Most of those were relaxed by a learned potential and then loosely by DFT, which in a few left the potential's cell as it was.", "In our tests the cohesive energies of 22 transition metals missed by 0.4 eV per atom on average, and a compound carries its elements' errors in proportion.", "The states at the Fermi level are averaged over about 0.1 eV.", "A label such as Rb1 counts that element's sites, in the structure's order.", "The formation energy is relative to bcc Rb and fcc Au.", "Our list of phases has no other structure of this formula, so none was compared."], "values": {"formation_energy_eV_per_atom": -0.311, "energy_above_hull_meV_per_atom": 0, "cohesive_energy_eV_per_atom": 2.93, "band_gap_eV": 0.0, "states_at_fermi_level_per_eV_per_atom": 0.21, "unenhanced_sommerfeld_coefficient_mJ_per_K2_per_mol_of_atoms": 0.5, "density_g_per_cm3": 9.86, "volume_Å3_per_atom": 27.54, "magnetic_order": "none", "formation_energy_with_spin_orbit_eV_per_atom": -0.303, "band_gap_with_spin_orbit_eV": 0.0, "states_at_fermi_level_with_spin_orbit_per_eV_per_atom": 0.21, "dimensions_of_bonding": 3, "is_polar": false, "nearest_neighbours_Å": {"Au–Au": 2.65, "Rb–Au": 3.47}, "neighbours": {"Rb1": "12 Au (8 at 3.47 and 4 at 3.64 Å) and 4 Rb at 4.26 Å", "Rb2": "12 Au at 3.56 to 4.08 Å and 5 Rb (2 at 3.65, 2 at 4.26 and 1 at 4.38 Å)", "Au1": "4 Au at 2.65 Å and 4 Rb at 3.56 Å", "Au2": "6 Au (4 at 2.77 and 2 at 2.81 Å) and 6 Rb (2 at 3.64 and 4 at 4.08 Å) [icosahedron]", "Au3": "5 Au at 2.65 to 2.90 Å and 5 Rb (2 at 3.47, 2 at 3.65 and 1 at 3.79 Å)"}, "lowest_mixture_of_other_formulas": [{"formula": "Rb2Au3", "space_group": "Immm", "share_of_atoms": 0.571, "formation_energy_eV_per_atom": -0.341, "structure_is_from": "the Materials Project"}, {"formula": "RbAu5", "space_group": "P6/mmm", "share_of_atoms": 0.429, "formation_energy_eV_per_atom": -0.215, "structure_is_from": "the Materials Project"}], "energy_above_that_mixture_meV_per_atom": -24}, "measured": ["Measured at an unlisted temperature: a = 5.585 Å, b = 13.252 Å and c = 7.258 Å (Zachwieja, Journal of Alloys and Compounds, 1993; COD 1510588). The relaxed volume is 2.5% larger. In the measured cell, the relaxed fractional coordinates put every atom within 0.02 Å of its measured place.", "Measured: volume 26.86 Å³/atom (diffraction).", "Measured: volume 26.89 Å³/atom (diffraction)."], "structure": {"cell": {"a": 5.613, "b": 13.428, "c": 7.308}, "sites": [["Rb", "2a", 0, 0, 0], ["Rb", "4j", 0, 0.1631, 0.5], ["Au", "2c", 0.5, 0, 0.5], ["Au", "4e", 0.25, 0.25, 0], ["Au", "8n", 0, 0.3919, 0.1966]], "relaxed_in": "r²SCAN", "before_relaxation": {"source": "a measured one from the Crystallography Open Database", "space_group": "Cmmm", "cell": {"a": 5.585, "b": 13.252, "c": 7.258}, "sites": [["Rb", "2a", 0, 0, 0], ["Rb", "4j", 0, 0.1625, 0.5], ["Au", "2c", 0.5, 0, 0.5], ["Au", "4e", 0.25, 0.25, 0], ["Au", "8n", 0, 0.3927, 0.1951]]}}, "notes_on_the_results": {"notes": ["The relaxed crystal is itself among the listed phases, one from the Materials Project, and the Materials Project or the COD lists a sample in its space group.", "No lower state came from starting with parallel spins.", "Its electrons could fill whole bands, but these overlap the next by at least 1.06 eV."]}, "run_times": {"relaxation_and_ground_state": ["The learned potential PET-MAD, first guess at the structure, which DFT may not use (10 atoms): 8 s on 4 vCPUs (AMD EPYC).", "r²SCAN single point, 5 runs (10 atoms): from 15 s (48 k-points, spin-polarised) to 31 s (320 k-points) on 4 vCPUs (AMD EPYC), summing to 1.7 min.", "r²SCAN relaxation, 2 runs (10 atoms, 5 steps): 14 s (160 k-points) and 22 s (320 k-points) on 16 vCPUs (AMD EPYC).", "r²SCAN single point with band energies (10 atoms, 160 k-points, bands at 152 k-points): 16 s on 16 vCPUs (AMD EPYC).", "r²SCAN single point with density of states (10 atoms, 90 k-points, 720-point k-mesh for the density of states): 19 s on 16 vCPUs (AMD EPYC).", "r²SCAN+SOC single point with density of states (10 atoms, 90 k-points, 720-point k-mesh for the density of states): 43 s on 16 vCPUs (AMD EPYC).", "Together these used 38 vCPU-minutes."]}}